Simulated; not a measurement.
{"formula": "C4H13Cl2N5O2", "space_group": "C2/c", "property": "relaxed structure and formation energy", "method": {"name": "r²SCAN+rVV10", "program": "dft", "known_error": "On molecular and organic crystals with hydrogen in our tests, none with a Hubbard U, it put 14 formation energies 0.1 eV per atom below their measured enthalpies, and made volumes 5% too small, on average. Its competing phases and elements may have used any of our builds. Put on one zero, their energies agreed within 0.13 meV per atom in nine of ten, but about one magnetic run in fifty ended in another state."}, "notes": ["The hull is built from a list of measured and predicted phases of these elements, in the same method. Most of those were relaxed by a learned potential and then loosely by DFT, which in a few left the potential's cell as it was.", "The formation energy leaves out zero-point energy, which matters with so much hydrogen, and in our tests those of compounds rich in N–H bonds lay 0.06 to 0.19 eV per atom below their measured enthalpies.", "The cohesive energy is relative to free atoms, and not to free molecules.", "An organic compound can lie far above the hull and still keep, since its bonds change only over high barriers.", "The groups are judged by their atoms' distances, and leave out bonds to metals.", "A label such as C1 counts that element's sites, in the structure's order.", "The formation energy is relative to graphite, H₂ molecules, O₂ molecules, N₂ molecules and Cl₂ molecules.", "Our list of phases has no other structure of this formula, so none was compared.", "In a crystal of molecules, the gap in r²SCAN+rVV10 was typically 35 to 45% narrower than by G₀W₀ in our tests."], "structure": {"cell": {"a": 13.697, "b": 8.398, "c": 9.258, "beta": 109.71}, "sites": [["C", "4e", 0, 0.0106, 0.25], ["C", "4e", 0, 0.6804, 0.25], ["C", "8f", 0.0596, 0.2351, 0.8785], ["H", "4e", 0, 0.5519, 0.25], ["H", "8f", 0.0463, 0.2299, 0.3434], ["H", "8f", 0.1058, 0.0112, 0.9693], ["H", "8f", 0.1252, 0.4211, 0.0183], ["H", "8f", 0.1648, 0.2316, 0.0949], ["H", "8f", 0.1594, 0.2955, 0.5712], ["H", "8f", 0.183, 0.3807, 0.4371], ["O", "8f", 0.1275, 0.3606, 0.4802], ["N", "4e", 0, 0.1664, 0.25], ["N", "8f", 0.0561, 0.0715, 0.8751], ["N", "8f", 0.1196, 0.3002, 0.0082], ["Cl", "8f", 0.2154, 0.053, 0.6773]], "relaxed_in": "r²SCAN+rVV10", "before_relaxation": {"source": "a measured one from the Crystallography Open Database", "space_group": "C2/c", "cell": {"a": 14.09, "b": 8.609, "c": 9.404, "beta": 111.73}, "sites": [["C", "4e", 0, 0.0097, 0.25], ["C", "4e", 0, 0.6888, 0.25], ["C", "8f", 0.0608, 0.2295, 0.8776], ["H", "4e", 0, 0.573, 0.25], ["H", "8f", 0.0385, 0.214, 0.3289], ["H", "8f", 0.0979, 0.023, 0.9529], ["H", "8f", 0.1264, 0.386, 0.0087], ["H", "8f", 0.1578, 0.238, 0.0758], ["H", "8f", 0.1593, 0.319, 0.5533], ["H", "8f", 0.178, 0.385, 0.433], ["O", "8f", 0.1291, 0.3672, 0.473], ["N", "4e", 0, 0.1618, 0.25], ["N", "8f", 0.0577, 0.0697, 0.8741], ["N", "8f", 0.1221, 0.2925, 0.0067], ["Cl", "8f", 0.213, 0.0546, 0.6766]]}}, "values": {"formation_energy_eV_per_atom": -0.539, "energy_above_hull_meV_per_atom": 75, "cohesive_energy_eV_per_atom": 4.14, "band_gap_eV": 3.97, "gap_is_direct": false, "least_direct_gap_eV": 4.07, "density_g_per_cm3": 1.55, "volume_Å3_per_atom": 9.64, "magnetic_order": "none", "covalent_groups_of_non_metals_per_formula_unit": {"C4H9N5": 1, "H2O": 2}, "dimensions_of_bonding": 0, "is_polar": false, "nearest_neighbours_Å": {"H–O": 0.98, "H–N": 1.01, "C–H": 1.08, "C–N": 1.31, "H–Cl": 2.07}, "neighbours": {"C1": "3 N (1 at 1.31 and 2 at 1.34 Å)", "C2": "1 H at 1.08 Å and 2 C at 1.39 Å (C–C–C 119°)", "C3": "2 N at 1.32 and 1.38 Å and 1 C at 1.39 Å", "H1": "1 C at 1.08 Å", "H2 and H4": "1 N at 1.02 to 1.03 Å, facing 1 O at 1.76 to 1.87 Å (N–H···O 165 to 171°)", "H3": "1 N at 1.04 Å, facing 1 Cl at 2.07 Å (N–H···Cl 166°)", "H5": "1 N at 1.01 Å, facing 1 Cl at 2.53 Å (N–H···Cl 144°)", "H6": "1 O at 0.98 Å, facing 1 Cl at 2.28 Å (O–H···Cl 149°)", "H7": "1 O at 0.99 Å, facing 1 Cl at 2.09 Å (O–H···Cl 171°)", "O": "2 H at 0.98 and 0.99 Å (105° apart)", "N1 and N3": "2 H at 1.01 to 1.03 Å (118 to 119° apart) and 1 C at 1.31 to 1.32 Å", "N2": "1 H at 1.04 Å and 2 C at 1.34 and 1.38 Å (C–N–C 123°)", "Cl": "2 H at 2.07 and 2.09 Å (90° apart)"}, "lowest_mixture_of_other_formulas": [{"formula": "NH4Cl", "space_group": "P-43m", "share_of_atoms": 0.462, "formation_energy_eV_per_atom": -0.706, "structure_is_from": "the Materials Project"}, {"formula": "NH4CH2O2N", "space_group": "Ibam", "share_of_atoms": 0.264, "formation_energy_eV_per_atom": -0.731, "structure_is_from": "the Materials Project"}, {"formula": "C", "share_of_atoms": 0.12}, {"formula": "NH4HCO3", "space_group": "Pccn", "share_of_atoms": 0.096, "formation_energy_eV_per_atom": -0.965, "structure_is_from": "the Materials Project"}, {"formula": "N2", "space_group": "P4_2/mnm", "share_of_atoms": 0.058, "formation_energy_eV_per_atom": -0.047, "structure_is_from": "the Materials Project"}], "energy_above_that_mixture_meV_per_atom": 75}, "measured": ["Measured at 298 K: a = 14.090 Å, b = 8.609 Å, c = 9.404 Å and β = 111.73° (Acta Crystallographica C, 2007; COD 2016260). The relaxed volume is 5.4% smaller. In the measured cell, the relaxed fractional coordinates put every atom but H within 0.10 Å of its measured place, and every H within 0.32 Å. A measured place of H is often rough, above all where it was found with X-rays, which hardly see H and put it too near the atom that it is bonded to.", "Measured: volume 10.19 Å³/atom (298 K, diffraction)."], "notes_on_the_results": {"notes": ["DFT reaches this structure both by itself and after a learned potential has taken the relaxation's first steps. No distortion of lower symmetry was looked for, except any that an order of spins or orbitals brings, so the crystal may be unstable against one.", "Its volume ends 5% smaller than in the measured structure from which it began. The calculation leaves out thermal and zero-point expansion.", "The strongest bonds, judged by their lengths, form separate C₄H₉N₅ and H₂O groups and single Cl atoms, and the shortest contact between those is H–O at 1.76 Å. Between atoms other than H it is O–N at 2.78 Å.", "The relaxed crystal is itself among the listed phases, and the Materials Project or the COD lists a sample in its space group.", "No moments survive from a start with parallel spins.", "The band gap is indirect, from the zone-boundary point k = (1, 0, 0) to the zone-boundary point k = (0.5, 0.5, −0.5). The least direct gap lies at the zone-boundary point k = (0.5, 0.5, −0.5). Here k is in the reciprocal axes of the conventional cell."]}, "run_times": {"relaxation_and_ground_state": ["The learned potential PET-MAD, first guess at the structure, which DFT may not use (52 atoms): 50 s on 4 vCPUs (AMD EPYC).", "r²SCAN+rVV10 single point, 2 runs (52 atoms, spin-polarised): 10 s (18 k-points) and 11 s (24 k-points) on 16 vCPUs (AMD EPYC).", "r²SCAN+rVV10 relaxation, 5 runs (52 atoms): from 8 s (24 k-points, 2 steps) to 25 s (18 k-points, 12 steps) on 16 vCPUs (AMD EPYC), summing to 82 s.", "r²SCAN+rVV10 single point with band energies, 3 runs (52 atoms, 24 k-points): from 7 s (bands at 8 k-points) to 18 s (bands at 41 k-points) on 16 vCPUs (AMD EPYC), summing to 39 s.", "Together these used 41 vCPU-minutes."]}}